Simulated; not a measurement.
{"formula": "BiSbTe3", "space_group": "P2/m", "property": "a dopant's or impurity's charge states, levels and formation energy", "of": {"defect": "C on Bi's site"}, "series": ["Guests on Bi's site in BiSbTe3 (P2/m)", "C on Bi's site in different crystals"], "results": {"r²SCAN+rVV10": {"method": {"name": "r²SCAN+rVV10 supercell at one k-point, searched from several starting structures in PBEsol, corrected for its size, and set against HSE06's band edges, with the energies of the states that are stable or nearly so from a larger supercell of 100 atoms at four k-points", "program": "VASP 6.6.1 for the supercells and the alignment of the band edges, and our DFT code for the host's permittivities, gap in HSE06 and competing phases, with our own scripts for the search, the relaxations and the size correction", "known_error": "As it's run here, 23 levels of single acceptors were 0.20 eV from measured ones on average, or 48% of their mean depth, and mostly too deep. It gave no value for 1 more, which may be the harder ones. For impurities of all sorts it missed our pass mark in Ge, since it lacked over a fifth of the levels and it often mistook the change from one guest to another: 29 levels were 24% of the gap off on average, and mostly too high. The tests of the method as it's run here weren't blind: the calculation, and our rules for which values count, were refined after results on those cases had been seen, though nothing was fitted to them. With earlier builds and no larger supercell, a blind test missed our pass mark on 15 acceptors, whose depths were 0.20 eV from measured ones on average (75% of the mean depth), and mostly too large. Formation energies were checked only for 8 interstitial 3d metals in Si, and were 0.43 eV (16%) from measured ones on average, and mostly too low.", "formation_energies": "They are VASP's, all raised by 0.03 eV, which is our DFT code's difference from it on single points at a charge of 0, each with its own elements. That is because VASP's PAW files here are lighter."}, "values": {"host_band_gap_in_HSE06_eV": 0.6, "stable_charges": [1, 0, -1], "transition_levels": [{"charges": "+1/0", "above_valence_band_eV": 0.26, "below_conduction_band_eV": 0.35}, {"charges": "0/-1", "above_valence_band_eV": 0.43, "below_conduction_band_eV": 0.17}], "formation_energy_with_fermi_level_at_valence_band_top_eV": {"+1": 3.72, "0": 3.98, "-1": 4.41}, "formation_energy_with_fermi_level_in_mid_gap_eV": 3.98, "growth_for_these_energies": {"favours_the_defect": "most", "chemical_potentials_from_elements_at_0_K_eV": {"C": 0.0, "Bi": -0.67}, "in_equilibrium_with": ["elemental C", "elemental Te", "solid Bi₂Te₃ from the Materials Project"]}, "unpaired_electrons": {"+1": 0, "0": 1, "-1": 0}, "capture_of_a_carrier": {"check_of_the_relaxation_energy": {"method": "r²SCAN+rVV10 in VASP, on its own structures, corrected for each cell's size", "in_the_first_supercell_at_one_k_point_eV": 0.33, "in_100_atoms_with_four_k_points_eV": 0.37, "doubt": "With the atoms held in the first supercell, that method's carrier may be mixed with its band, so that value isn't settled."}, "charge_before": -1, "captures": "hole", "zero_phonon_line_eV": 0.43, "relaxation_energy_eV": null, "mean_phonon_energy_meV": null, "huang_rhys_factor": null, "classical_barrier_to_nonradiative_capture_eV": null, "emission_peak_if_radiative_eV": null, "emission_width_at_300_K_eV": null}}, "bader_charges": {"method": "Bader's partition of r²SCAN+rVV10's density in our DFT code, on VASP's structures and spins, in units of e. They are usually much smaller than formal charges.", "by_the_cell's_charge": {"+1": {"guest": -0.99, "atom_that_it_replaces": 0.77, "nearest_neighbours": [{"element": "Te", "count": 3, "mean_charge": 0.2, "in_the_perfect_crystal": -0.4}]}, "0": {"guest": -1.01, "atom_that_it_replaces": 0.77, "nearest_neighbours": [{"element": "Te", "count": 3, "mean_charge": 0.17, "in_the_perfect_crystal": -0.4}]}, "−1": {"guest": -0.78, "atom_that_it_replaces": 0.77, "nearest_neighbours": [{"element": "Te", "count": 3, "mean_charge": 0.01, "in_the_perfect_crystal": -0.4}]}}}, "second_code": {"method": "Our DFT code repeated the stable states in r²SCAN+rVV10 as single points on VASP's structures and spins, with its own PAW files and its own energies of the elements. It then searched each for a lower electronic state, with the spin free and the atoms held. The structures, the band edges, any change in a larger supercell and any hydrogen-like estimate are taken from the first calculation, so those aren't checked.", "levels_above_valence_band": {"(+1/0)": {"VASP_eV": 0.26, "dft_eV": 0.27, "difference_as_percent_of_the_gap": 1.3}, "(0/−1)": {"VASP_eV": 0.43, "dft_eV": 0.44, "difference_as_percent_of_the_gap": 2.0}}, "formation_energy_from_the_elements_in_mid_gap": {"VASP_eV": 4.61, "dft_eV": 4.65, "difference_as_percent": 0.7}, "search_by_charge": {"+1": "It found no state more than 0.05 eV lower.", "0": "It found no state more than 0.05 eV lower.", "−1": "It found no state more than 0.05 eV lower."}}, "g0w0": {"method": "Our DFT code ran G₀W₀ from r²SCAN, without spin–orbit coupling, on the host's own cell, with a k-mesh of 4×2×2, and on the defect's closed shells, with the supercell's 50 sites and one k-point. A closed shell's quasiparticle gives the level with the atoms held, and our own code corrects that for the cell's size, taking its charge as a point. VASP's energy of the relaxation that follows is added where an electron leaves, and subtracted where one arrives. A level that takes several electrons at once is the mean of its steps. These levels weren't converged in the cell's size or checked against measurements, and a d or f level can depend strongly on the functional from which G₀W₀ starts.", "host's_gap_eV": 0.57, "levels": {"(+1/0)": {"r²SCAN+rVV10's_level_as_percent_of_HSE06's_gap": 43, "G₀W₀'s_level_above_its_valence_band_eV": 0.29, "as_percent_of_its_gap": 50, "steps": [{"from_charge": 1, "to_charge": 0, "G₀W₀'s_level_with_the_atoms_held_eV": 0.49, "r²SCAN+rVV10's_relaxation_energy_eV": 0.09, "change_in_a_larger_supercell_eV": -0.11}]}, "(0/−1)": {"r²SCAN+rVV10's_level_as_percent_of_HSE06's_gap": 71, "G₀W₀'s_level_above_its_valence_band_eV": 0.37, "as_percent_of_its_gap": 65, "steps": [{"from_charge": -1, "to_charge": 0, "G₀W₀'s_level_with_the_atoms_held_eV": 0.06, "r²SCAN+rVV10's_relaxation_energy_eV": 0.33, "change_in_a_larger_supercell_eV": -0.02, "doubt": "With the atoms held in the first supercell, the carrier may be mixed with its band, so this relaxation energy isn't settled, and the level is less sure."}]}}}}, "HSE06": {"method": {"name": "HSE06 supercell at one k-point, with the atoms relaxed from where r²SCAN+rVV10 left them after a search in PBEsol, and corrected for its size, with r²SCAN+rVV10's changes of energy in a larger supercell of 100 atoms at four k-points", "program": "Our DFT code, after the semilocal runs in VASP 6.6.1, with our own scripts for the search, the relaxations and the size correction", "known_error": "As it's run here, 22 levels of single acceptors were 0.12 eV from measured ones on average, or 29% of their mean depth. It gave no value for 2 more, which may be the harder ones. For impurities of all sorts it missed our pass mark in Ge, since it lacked over a fifth of the levels and it often mistook the change from one guest to another: 30 levels were 24% of the gap off on average, and mostly too high. The tests of the method as it's run here weren't blind: the calculation, and our rules for which values count, were refined after results on those cases had been seen, though nothing was fitted to them."}, "values": {"host_band_gap_eV": 0.63, "stable_charges": [1, 0, -1], "transition_levels": [{"charges": "+1/0", "above_valence_band_eV": 0.31, "below_conduction_band_eV": 0.33}, {"charges": "0/-1", "above_valence_band_eV": 0.53, "below_conduction_band_eV": 0.1}]}}, "DD-RSH-CAM": {"method": {"name": "DD-RSH-CAM supercell at one k-point, with the atoms relaxed from where r²SCAN+rVV10 left them after a search in PBEsol, and corrected for its size, with r²SCAN+rVV10's changes of energy in a larger supercell of 100 atoms at four k-points", "program": "Our DFT code, after the semilocal runs in VASP 6.6.1, with our own scripts for the search, the relaxations and the size correction", "known_error": "As it's run here, 20 levels of single acceptors were 0.53 eV from measured ones on average, or 122% of their mean depth, and mostly too deep. We count that as a miss. It gave no value for 4 more, which may be the harder ones. For impurities of all sorts it missed our pass mark in Ge, since it lacked over a fifth of the levels and it often mistook the change from one guest to another: 30 levels were 23% of the gap off on average, and mostly too high. The tests of the method as it's run here weren't blind: the calculation, and our rules for which values count, were refined after results on those cases had been seen, though nothing was fitted to them."}, "values": {"host_band_gap_eV": 0.47, "stable_charges": [1, 0, -1], "transition_levels": [{"charges": "+1/0", "above_valence_band_eV": 0.17, "below_conduction_band_eV": 0.3}, {"charges": "0/-1", "above_valence_band_eV": 0.32, "below_conduction_band_eV": 0.15}]}}}, "agreement": "The functionals r²SCAN+rVV10, HSE06 and DD-RSH-CAM agree that this defect can turn positive (a donor level) or negative (an acceptor level), and that it is stable at a charge of +1, 0 and −1. A level counts here however deep it is, and needn't dope the crystal. Of the levels that can be compared, (0/−1) differs most: r²SCAN+rVV10, HSE06 and DD-RSH-CAM put it 72%, 84% and 68% of the way up their gaps, and differ by 16% of the gap. These results aren't independent: the hybrids start from r²SCAN+rVV10's structures and spins, or from each other's, and try no other charge, and r²SCAN+rVV10 takes HSE06's band edges.", "formation_energy_from_the_elements_in_mid_gap": {"about": "The guest comes from its element at 0 K, and any atom that it replaces returns to its own, so no compound limits their chemical potentials. The Fermi level is in the middle of HSE06's gap, and each method has its own lowest charge there. The elements have r²SCAN's structures and magnetic orders in each method, but for weak moments and moves worth under 0.05 eV, and any change that r²SCAN found in a larger supercell is added in each. Unless it's noted otherwise, the r²SCAN and rev-vdW-DF2 values are VASP's, shifted by our DFT code's difference from it on single points in r²SCAN. The HSE06 value comes from the same code and supercells as its levels, with no dispersion forces. The rev-vdW-DF2 value comes from single points in VASP on r²SCAN's structures and spins, at each charge within 0.5 eV of the lowest in r²SCAN. HSE06's and rev-vdW-DF2's formation energies haven't been checked against measurements.", "r²SCAN+rVV10": {"program": "VASP, shifted towards our DFT code", "charge": 0, "energy_eV": 4.65}, "HSE06": {"program": "our DFT code", "charge": 0, "energy_eV": 4.66, "by_charge_with_fermi_level_at_valence_band_top_eV": {"+1": 4.35, "0": 4.66, "−1": 5.19}}, "rev-vdW-DF2": {"program": "VASP, shifted towards our DFT code", "charge": 0, "energy_eV": 4.5}, "agreement": {"on_the_sign": "they agree", "spread_eV": 0.16, "spread_as_percent_of_the_mean_size": 3}}, "explaining_quantities": {"about": "These are for the first supercell, and the charges that came out stable, except those whose energy is only an estimate. Each functional relaxes from the last one's structure, and stops once it's predicted to gain under 8 meV more (16 in r²SCAN, after its first step), so distances may be a few hundredths of an Å off its own minimum, or still the last one's. One k-point can split bonds that should be equal, by as much as 6% for a soft centre in a narrow gap, and so a splitting of that size doesn't show a real distortion. A guest's move off its site may be false too. Orbitals are Kohn–Sham ones at the supercell's one k-point, which misses the band edges, and count from that functional's own valence-band top with no correction for the cell's charge, so they aren't transition levels. The nearest atoms needn't all be bonded.", "host_band_edges_on_r²SCAN+rVV10's_structure_with_the_mean_potentials_aligned": {"r²SCAN+rVV10": {"valence_band_top_eV": 0.0, "conduction_band_bottom_eV": 0.44}, "HSE06": {"valence_band_top_eV": -0.16, "conduction_band_bottom_eV": 0.44}}, "host_static_permittivity_in_r²SCAN_principal_values": [27.1, 157.0, 159.9], "r²SCAN+rVV10": {"moments_and_shares": "within VASP's atomic spheres", "nearest_atoms_of_the_replaced_atom_Å": {"Te": [3.05, 3.06, 3.09, 3.22, 3.22, 3.24]}, "by_charge": {"+1": {"nearest_atoms_Å": {"Te": [2.07, 2.09, 2.09, 4.14, 4.15, 4.16]}, "guest_off_its_site_Å": 1.31, "largest_move_of_a_host_atom_Å": 0.59, "the_cell's_moment_μB": 0, "highest_filled_orbital": {"eV": -0.4, "percent_on_the_guest": 2}, "lowest_empty_orbital": {"eV": 0.33, "percent_on_the_guest": 14}}, "0": {"nearest_atoms_Å": {"Te": [2.09, 2.1, 2.1, 4.13, 4.14, 4.17]}, "guest_off_its_site_Å": 1.32, "largest_move_of_a_host_atom_Å": 0.52, "the_cell's_moment_μB": 1, "moment_on_the_guest_μB": 0.23, "highest_filled_orbital": {"eV": 0.12, "percent_on_the_guest": 13}, "lowest_empty_orbital": {"eV": 0.41, "percent_on_the_guest": 10}}, "-1": {"nearest_atoms_Å": {"Te": [2.24, 2.25, 2.25, 3.52, 3.55, 3.6]}, "guest_off_its_site_Å": 0.57, "largest_move_of_a_host_atom_Å": 0.57, "the_cell's_moment_μB": 0, "highest_filled_orbital": {"eV": -0.04, "percent_on_the_guest": 13}, "lowest_empty_orbital": {"eV": 0.53, "percent_on_the_guest": 3}}}}, "HSE06": {"moments_and_shares": "Hirshfeld's and Voronoi's, in our DFT code", "nearest_atoms_of_the_replaced_atom_Å": {"Te": [3.04, 3.06, 3.08, 3.21, 3.21, 3.23]}, "by_charge": {"+1": {"nearest_atoms_Å": {"Te": [2.06, 2.08, 2.08, 4.15, 4.17, 4.18]}, "guest_off_its_site_Å": 1.33, "largest_move_of_a_host_atom_Å": 0.61, "the_cell's_moment_μB": 0, "highest_filled_orbital": {"eV": -0.38, "percent_on_the_guest": 2}, "lowest_empty_orbital": {"eV": 0.67, "percent_on_the_guest": 15}}, "0": {"nearest_atoms_Å": {"Te": [2.09, 2.09, 2.1, 4.1, 4.14, 4.19]}, "guest_off_its_site_Å": 1.28, "largest_move_of_a_host_atom_Å": 0.52, "the_cell's_moment_μB": 1, "moment_on_the_guest_μB": 0.38, "highest_filled_orbital": {"eV": 0.18, "percent_on_the_guest": 14}, "lowest_empty_orbital": {"eV": 0.75, "percent_on_the_guest": 10}}, "-1": {"nearest_atoms_Å": {"Te": [2.23, 2.24, 2.24, 3.51, 3.53, 3.61]}, "guest_off_its_site_Å": 0.54, "largest_move_of_a_host_atom_Å": 0.6, "the_cell's_moment_μB": 0, "highest_filled_orbital": {"eV": -0.03, "percent_on_the_guest": 14}, "lowest_empty_orbital": {"eV": 0.83, "percent_on_the_guest": 2}}}}, "DD-RSH-CAM": {"moments_and_shares": "Hirshfeld's and Voronoi's, in our DFT code", "nearest_atoms_of_the_replaced_atom_Å": {"Te": [3.05, 3.06, 3.09, 3.22, 3.22, 3.24]}, "by_charge": {"+1": {"nearest_atoms_Å": {"Te": [2.06, 2.08, 2.08, 4.13, 4.17, 4.17]}, "guest_off_its_site_Å": 1.32, "largest_move_of_a_host_atom_Å": 0.61, "the_cell's_moment_μB": 0, "highest_filled_orbital": {"eV": -0.41, "percent_on_the_guest": 2}, "lowest_empty_orbital": {"eV": 0.48, "percent_on_the_guest": 14}}, "0": {"nearest_atoms_Å": {"Te": [2.09, 2.1, 2.1, 4.11, 4.16, 4.17]}, "guest_off_its_site_Å": 1.29, "largest_move_of_a_host_atom_Å": 0.53, "the_cell's_moment_μB": 1, "moment_on_the_guest_μB": 0.36, "highest_filled_orbital": {"eV": 0.11, "percent_on_the_guest": 12}, "lowest_empty_orbital": {"eV": 0.55, "percent_on_the_guest": 9}}, "-1": {"nearest_atoms_Å": {"Te": [2.24, 2.25, 2.26, 3.51, 3.54, 3.6]}, "guest_off_its_site_Å": 0.54, "largest_move_of_a_host_atom_Å": 0.59, "the_cell's_moment_μB": 0, "highest_filled_orbital": {"eV": -0.09, "percent_on_the_guest": 11}, "lowest_empty_orbital": {"eV": 0.64, "percent_on_the_guest": 3}}}}}, "structure": {"host": {"relaxed_in": "r²SCAN+rVV10", "relaxed_by": "our DFT code", "cell": {"a": 7.526, "b": 4.339, "c": 10.692, "beta": 103.61}, "sites": [["Bi", "2m", 0.3967, 0, 0.1951], ["Sb", "2n", 0.1013, 0.5, 0.8084], ["Te", "1a", 0, 0, 0], ["Te", "1e", 0.5, 0.5, 0], ["Te", "2m", 0.2064, 0, 0.646], ["Te", "2n", 0.2771, 0.5, 0.3604]], "starting_structure": "an ordered model of a disordered alloy, made by putting other elements into a structure from the Materials Project or the Crystallography Open Database and relaxing it with the learned potential PET-OMat"}, "defect_in_r²SCAN+rVV10": {"supercell_vectors_Å": [[-7.526, 8.678, 0.004], [5.016, 4.339, 10.388], [2.51, 8.678, -10.393]], "the_16_nearest_atoms_from_the_guest_by_charge_Å": {"+1": [["Te", 2.07, -0.04, 0.11], ["Te", -1.06, 1.76, 0.37], ["Te", -1.06, -1.78, 0.31], ["Te", 1.34, 2.12, 3.29], ["Te", 1.25, 2.12, -3.35], ["Te", -2.42, -0.05, -3.38], ["Te", 1.33, -2.2, 3.29], ["Te", 1.25, -2.17, -3.38], ["Te", -2.56, -0.01, 3.38], ["Bi", 0.11, -4.28, -1.34], ["Bi", 0.1, 4.29, -1.33], ["Sb", -3.78, 2.0, -1.42], ["Sb", 3.68, 2.25, -1.47], ["Sb", -3.8, -2.11, -1.47], ["Sb", 3.77, -2.36, -1.49], ["Te", -4.94, -0.06, 0.35]], "0": [["Te", 2.09, -0.03, 0.16], ["Te", -1.07, 1.76, 0.38], ["Te", -1.06, -1.78, 0.33], ["Te", 1.19, 2.09, -3.35], ["Te", 1.29, 2.12, 3.31], ["Te", -2.44, -0.05, -3.39], ["Te", 1.29, -2.22, 3.3], ["Te", 1.2, -2.16, -3.39], ["Te", -2.62, -0.03, 3.38], ["Bi", 0.01, 4.24, -1.34], ["Bi", 0.06, -4.26, -1.35], ["Sb", 3.61, 2.2, -1.49], ["Sb", -3.77, 2.03, -1.43], ["Sb", -3.77, -2.11, -1.46], ["Sb", 3.7, -2.31, -1.49], ["Te", -4.96, -0.06, 0.33]], "-1": [["Te", -1.04, 1.71, 1.01], ["Te", -1.03, -1.75, 0.97], ["Te", 2.07, -0.03, 0.89], ["Te", 1.19, 2.08, -2.58], ["Te", -2.42, -0.05, -2.6], ["Te", 1.18, -2.15, -2.64], ["Sb", 3.58, 2.11, -0.7], ["Bi", -0.02, 4.22, -0.58], ["Sb", -3.68, 2.04, -0.68], ["Sb", -3.66, -2.09, -0.69], ["Bi", 0.06, -4.24, -0.59], ["Sb", 3.65, -2.22, -0.68], ["Te", 1.27, 2.12, 4.06], ["Te", 1.28, -2.24, 4.07], ["Te", -2.61, -0.05, 4.12], ["Te", -4.92, -0.05, 1.08]]}}}, "notes": {"on all the methods": ["Charges from +1 to −1 were calculated, in a supercell of 50 atoms whose images lie 11.5 Å apart. There, at one mean-value k-point, away from Γ, VASP relaxed 61 defect structures with PBEsol, and then, with r²SCAN+rVV10, the best at each charge that the defect held. A relaxation stops, often at its first step in the second functional, once it is predicted to gain under 4 meV more in the first or 8 meV in the second (16 after its first step), and that gain is counted. One that runs out of steps may have up to 50 meV left. The size correction (after Kumagai and Oba) uses a static permittivity of 27 to 160 by axis. Across a direct gap of only 0.47 eV that permittivity may be too large, and so the correction too small. It may also be unconverged. Of the structures in PBEsol, 36 began from random distortions, at charges of +1, 0 and −1, and one of these came to no usable end. Where PBEsol left other forms near the best there, the lowest few were relaxed in r²SCAN+rVV10 too. Last, four in PBEsol began from the best structure of a nearby charge. That stage found no clearly lower state that is counted.", "Only the nearest neighbours are listed, so longer bonds may be left out.", "Every value leaves out spin–orbit coupling, which in r²SCAN+rVV10 narrows the host's gap by 0.35 eV (78%).", "The host was relaxed with its symmetry kept. On a coarser k-mesh that both codes took, VASP's gap with the supercell's PAW files differs from our DFT code's in HSE06 by −0.069 eV (−11.4%), and in DD-RSH-CAM by −0.055 eV (−11.9%). The conduction-band bottom is set by our DFT code's gap, so depths below it from VASP's cells would change by as much against VASP's own.", "DD-RSH-CAM's share of exact exchange comes from the electronic permittivity in r²SCAN, and wasn't made self-consistent. Fitted to the screening in the random-phase approximation on r²SCAN's bands, its inverse range is 1.17 Å⁻¹.", "Spin–orbit coupling closes the host's gap in r²SCAN, or nearly does, and may invert its bands, so that gap's change may understate how far the edges move.", "The search can still miss a lower structure. In 91 settled defects of a random sample, twelve further random starting structures at each charge that they held lowered the least energy at some Fermi level by over 0.1 eV in 11, in r²SCAN's first supercell. The median of those falls was 0.4 eV (17% of the gap), and the largest 1.9 eV. Counting unstable charges too, 27 of 424 states fell by over 0.1 eV. This record's values include no such further random structures.", "To scale any error here, 0.1 eV is 17% of this crystal's gap in HSE06. The tests and other runs of ours that the methods' notes cite mostly used earlier builds of the programs."], "on r²SCAN+rVV10": ["Aligned by the mean electrostatic potential, HSE06's valence-band top lies 0.16 eV below r²SCAN+rVV10's, and its conduction-band bottom 0.01 eV above r²SCAN+rVV10's, whose gap is 0.44 eV with the supercell's settings. Unless it is said below, a deep level stays put while those edges move, so its depth changes by that edge's shift.", "With r²SCAN+rVV10, VASP also relaxed the states that are stable or nearly so in a larger supercell, of 100 atoms whose images lie 15.1 Å apart, and corrected them likewise. That changed their energies by +0.15 eV at +1, +0.03 eV at 0 and +0.01 eV at −1. In that cell they and the perfect crystal were last relaxed with four k-points in place of one, which by itself changed their energies by up to 0.03 eV. The results include those changes, while the structures and the relaxation that follows a capture are the first cell's. Any other charge takes the change of the nearest one that was repeated. Counting from the valence-band top, the first cell alone gave (+1/0) at 0.37 eV; (0/−1) at 0.45 eV. A still larger cell might move (+1/0) and the formation energy by up to as much again, either way.", "At a charge of −1, it has 3 Te at 2.25 Å, where Bi had 6 Te at 3.06 to 3.23 Å (of which 3 Te are now 3.52 to 3.60 Å away), and lies 0.6 Å off the site. At a charge of 0, with one unpaired electron and 38% of the atoms' spin on one C, it has 3 Te at 2.10 Å, where Bi had 6 Te at 3.06 to 3.23 Å (of which 3 Te are now 4.13 to 4.20 Å away), and lies 1.3 Å off the site. At a charge of +1, it has 3 Te at 2.08 Å, where Bi had 6 Te at 3.06 to 3.23 Å (of which 3 Te are now 4.15 to 4.21 Å away), and lies 1.3 Å off the site.", "These energies put the crystal 2 meV per atom above its competing phases of other formulas, which is within the functional's error, so it is taken as level with them, which narrows the chemical potentials' range or fixes them.", "At a charge of −1 the defect can capture a hole from the valence-band top, which frees 0.43 eV. The atoms then move, by 4.7 amu^½ Å in mass-weighted distance. Any error in HSE06's gap passes into these energies. With the atoms held, the captured hole's level lies near its band as the supercell's own run has that, which needn't be at the edge from which these energies count. So it may be mixed with that band's states, which would weaken the forces, and the relaxation energy, the phonons' energy, the Huang–Rhys factor, the barrier and any emission aren't settled. In our tests of an earlier version of this method in GaN, emission peaks were 0.15 to 0.9 eV too low, or 4 to 26% of its gap.", "The charge 0 is stable by only 0.09 eV, which is within this method's error, so it may not be stable at all.", "The chemical potentials rest on energies at 0 K in r²SCAN+rVV10, by our DFT code, of the elements, the host and any competing phases, each relaxed within its symmetry and searched for lower magnetic states in small cells. Those phases were picked from lists of known and predicted crystals by earlier calculations and learned potentials' estimates, so one may have been missed. Unmeasured cells that seem to be only the host with a little of the guest weren't counted."], "on HSE06": ["Our DFT code then relaxed the perfect cell and three of the defect's structures in HSE06, on the same lattice but without dispersion forces. The perfect cell's atoms moved by up to 0.05 Å, which gained 0.05 eV, and the defect's structures were given the same moves beforehand. The valence-band top and the gap of 0.63 eV are HSE06's by our DFT code for the crystal's own cell, whose atoms were relaxed likewise, but on a k-mesh and with its symmetry kept. That widened the gap by 0.03 eV.", "At each structure's end our DFT code searched for a lower electronic state, with the net spin free. The atoms were held in that search, so it can miss a state that is lower only once they have moved. For the states that count it found none more than 0.03 eV lower.", "With r²SCAN+rVV10, VASP also relaxed the states that are stable or nearly so in a larger supercell, of 100 atoms whose images lie 15.1 Å apart, and corrected them likewise. That changed their energies by +0.15 eV at +1, +0.03 eV at 0 and +0.01 eV at −1. In that cell they and the perfect crystal were last relaxed with four k-points in place of one, which by itself changed their energies by up to 0.03 eV. HSE06 wasn't run in that cell, and its energies at those charges are given the same changes. A still larger cell might move a level by up to as much again, either way. Any other charge takes the change of the nearest one that was repeated.", "As the Fermi level rises through the gap, the defect's charge goes from +1 to 0, then −1. (+1/0) lies 0.31 eV above the valence-band top and 0.33 eV below the conduction-band bottom. (0/−1) lies 0.53 eV above the valence-band top and 0.10 eV below the conduction-band bottom.", "Counting from the valence-band top, the study from r²SCAN+rVV10's energies, in HSE06's gap of 0.60 eV on r²SCAN's structure, has (+1/0) at 0.26 eV; (0/−1) at 0.43 eV.", "At a charge of −1, it has 3 Te at 2.24 Å, where Bi had 6 Te at 3.06 to 3.22 Å (of which 3 Te are now 3.51 to 3.61 Å away), and lies 0.5 Å off the site. At a charge of 0, with one unpaired electron and 38% of the atoms' spin on one C, it has 3 Te at 2.09 Å, where Bi had 6 Te at 3.06 to 3.22 Å (of which 3 Te are now 4.10 to 4.19 Å away), and lies 1.3 Å off the site. At a charge of +1, it has 3 Te at 2.07 Å, where Bi had 6 Te at 3.06 to 3.22 Å (of which 3 Te are now 4.17 to 4.24 Å away), and lies 1.3 Å off the site.", "The defect's own relaxation in HSE06 gained 0.06 eV at +1, 0.05 eV at 0 and 0.04 eV at −1.", "The charge 0 is stable by only 0.11 eV, which is within this method's error, so it may not be stable at all. The level (0/−1) lies so near the conduction-band bottom that the charge −1 may not be stable."], "on DD-RSH-CAM": ["Our DFT code then relaxed the perfect cell and three of the defect's structures in DD-RSH-CAM, on the same lattice but without dispersion forces. The perfect cell's atoms moved by up to 0.02 Å, which gained 0.00 eV, and the defect's structures were given the same moves beforehand. The valence-band top and the gap of 0.47 eV are DD-RSH-CAM's by our DFT code for the crystal's own cell, whose atoms were relaxed likewise, but on a k-mesh and with its symmetry kept. That widened the gap by 0.01 eV. DD-RSH-CAM's share of exact exchange falls from 100% at short range to 3% at long range, which is the inverse of the crystal's electronic permittivity, and is half way between at 0.4 Å.", "At each structure's end our DFT code searched for a lower electronic state, with the net spin free. The atoms were held in that search, so it can miss a state that is lower only once they have moved. For the states that count it found none more than 0.03 eV lower.", "With r²SCAN+rVV10, VASP also relaxed the states that are stable or nearly so in a larger supercell, of 100 atoms whose images lie 15.1 Å apart, and corrected them likewise. That changed their energies by +0.15 eV at +1, +0.03 eV at 0 and +0.01 eV at −1. In that cell they and the perfect crystal were last relaxed with four k-points in place of one, which by itself changed their energies by up to 0.03 eV. DD-RSH-CAM wasn't run in that cell, and its energies at those charges are given the same changes. A still larger cell might move a level by up to as much again, either way. Any other charge takes the change of the nearest one that was repeated.", "As the Fermi level rises through the gap, the defect's charge goes from +1 to 0, then −1. (+1/0) lies 0.17 eV above the valence-band top and 0.30 eV below the conduction-band bottom. (0/−1) lies 0.32 eV above the valence-band top and 0.15 eV below the conduction-band bottom.", "Counting from the valence-band top, the study from r²SCAN+rVV10's energies, in HSE06's gap of 0.6 eV, has (+1/0) at 0.26 eV; (0/−1) at 0.43 eV. That puts (+1/0) 0.35 eV and (0/−1) 0.18 eV below HSE06's conduction-band bottom.", "At a charge of −1, it has 3 Te at 2.25 Å, where Bi had 6 Te at 3.06 to 3.23 Å (of which 3 Te are now 3.51 to 3.60 Å away), and lies 0.5 Å off the site. At a charge of 0, with one unpaired electron and 36% of the atoms' spin on one C, it has 3 Te at 2.10 Å, where Bi had 6 Te at 3.06 to 3.23 Å (of which 3 Te are now 4.11 to 4.19 Å away), and lies 1.3 Å off the site. At a charge of +1, it has 3 Te at 2.08 Å, where Bi had 6 Te at 3.06 to 3.23 Å (of which 3 Te are now 4.17 to 4.23 Å away), and lies 1.3 Å off the site.", "The defect's own relaxation in DD-RSH-CAM gained 0.03 eV at +1, 0.03 eV at 0 and 0.02 eV at −1.", "The charge 0 is stable by only 0.07 eV, which is within this method's error, so it may not be stable at all."]}, "run_times": ["HSE06 single point, with a search for lower states, in our DFT code (50 atoms): 958 s on 8 vCPUs (Intel Xeon).", "HSE06 relaxation, with a search for lower states, in our DFT code, 4 runs (50 atoms): 434 to 2,238 s each on 8 vCPUs (AMD EPYC, Intel Xeon).", "HSE06 band edges of the host in our DFT code, 2 runs (10 atoms): 20 to 28 s each on 16 vCPUs (AMD EPYC).", "HSE06 relaxation of the host's own cell in our DFT code (10 atoms): 47 s on 8 vCPUs (AMD EPYC).", "DD-RSH-CAM single point, with a search for lower states, in our DFT code (50 atoms): 427 s on 8 vCPUs (AMD EPYC).", "DD-RSH-CAM relaxation, with a search for lower states, in our DFT code, 4 runs (50 atoms): 390 to 3,087 s each on 8 vCPUs (AMD EPYC, Intel Xeon).", "DD-RSH-CAM band edges of the host in our DFT code, 2 runs (10 atoms): 23 to 28 s each on 16 vCPUs (AMD EPYC).", "DD-RSH-CAM relaxation of the host's own cell in our DFT code (10 atoms): 58 s on 8 vCPUs (AMD EPYC).", "HSE06 single point of a reference in our DFT code, 2 runs (2 to 4 atoms): 16 to 22 s each on 8 vCPUs (AMD EPYC).", "r²SCAN+rVV10 single point, with a search for lower states, in our DFT code, 4 runs (50 atoms): 61 to 123 s each on 8 vCPUs (AMD EPYC, Intel Xeon).", "r²SCAN+rVV10 single point of a reference in our DFT code, 2 runs (2 to 4 atoms): 4 s each on 8 vCPUs (AMD EPYC).", "G₀W₀ of the host in our DFT code (10 atoms): 39 s on 16 vCPUs (AMD EPYC).", "G₀W₀ of a doped supercell in our DFT code, 2 runs (50 atoms): 96 to 331 s each on 16 vCPUs (AMD EPYC, Intel Xeon)."]}